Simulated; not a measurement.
{"formula": "La3CoCu2", "space_group": "Pnma", "property": "magnetic ground state among collinear orders", "method": {"name": "r²SCAN", "program": "dft", "known_error": "On metals of V to Ni other than oxides and halides in our tests, it told rightly whether a magnet has a net moment or is an antiferromagnet in 82 of 96, made strong magnets' net moments 14% too large on average, and gave moments to 13 of 22 that have no magnetic order. Its competing phases and elements may have used any of our builds. Put on one zero, their energies agreed within 0.13 meV per atom in nine of ten, but about one magnetic run in fifty ended in another state."}, "notes": ["The moments are spins alone, and a site's is that within a sphere whose radius is about 0.4 of its atom's shortest bond.", "A label such as La1 counts that element's sites, in the structure's order.", "r²SCAN puts the magnetic metals Cr, Fe and Co too low in energy beside many of their compounds, so one that has been made can seem unstable, most of all where that element is among its competing phases.", "Plain r²SCAN's moments in the antiferromagnetic metals that we tested were about right where the measured ones are large, but 1 to 2 μB too high where those are about 2 μB or less. Plain r²SCAN also gives moments, small or large, to many metals that have no magnetic order."], "caution": "Some of these results are doubtful; see the notes after them.", "structure": {"cell": {"a": 11.449, "b": 4.377, "c": 11.676}, "sites": [["La", "4c", 0.0361, 0.25, 0.1219], ["La", "4c", 0.2339, 0.25, 0.7833], ["La", "4c", 0.3791, 0.25, 0.05], ["Co", "4c", 0.1159, 0.25, 0.3543], ["Cu", "4c", 0.2908, 0.25, 0.4836], ["Cu", "4c", 0.4842, 0.25, 0.8102]], "relaxed_in": "r²SCAN", "starting_structure": "a calculated one from the Alexandria database"}, "values": {"magnetic_order": "antiferromagnetic", "kind_of_order_is_decided_in_this_method": false, "net_moment_μB_per_formula_unit": 0.0, "site_moments_μB": {"La1": [0.08, -0.08], "La2": [0.14, -0.14], "Co": [1.02, -1.02]}, "list_of_orders": [{"order": "spins opposed in none of the Co–Co pairs at 4.38 Å, all at 4.87 Å and half at 6.21 Å", "energy_meV_per_magnetic_atom": -4.0}, {"order": "the ground state's order (spins opposed in none of the Co–Co pairs at 4.38 Å, all at 4.87 Å and none at 6.21 Å)", "energy_meV_per_magnetic_atom": -1.0}, {"order": "spins opposed in none of the Co–Co pairs at 4.38 Å, half at 4.87 Å and half at 6.21 Å", "energy_meV_per_magnetic_atom": 0.0}, {"order": "parallel spins", "energy_meV_per_magnetic_atom": 0}, {"order": "spins opposed in all of the Co–Co pairs at 4.38 Å, half at 4.87 Å and none at 6.21 Å", "energy_meV_per_magnetic_atom": 17.9}]}, "ground_state": {"method": "r²SCAN", "program": "dft", "energy_above_hull_meV_per_atom": 84}, "notes_on_the_results": {"notes": ["By their coarse meshes of k-points, the list's energies can be several meV off.", "The magnetic order is undecided, since the lowest states are too close to rank with confidence. One of them has a net moment of 0.5 μB per formula unit, and the values are for another. Spins are parallel out to 4.38 Å, and opposed in all of the Co–Co pairs at 4.84 Å and in none at 6.22 Å. The spins form alternating (100) layers, 2.6 to 3.1 Å apart.", "No state is clearly lower than this one, of those found from 11 collinear starts. The list's distances and energies, per Co, are from rougher runs with fewer k-points, on the structure relaxed from parallel spins. With the two compared states relaxed and with the full k-points, this state lies 5.0 meV per Co below parallel spins. The list leaves out further states, from +3.9 up."]}}